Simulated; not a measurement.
{"formula": "AgFeZr2F11", "space_group": "C2/m", "property": "band gap and magnetic moments under pressure", "method": {"name": "r²SCAN+U (U = 2.5 eV on Fe), from cells of slightly less and more volume with the shape and atoms relaxed, at 0 K", "program": "dft", "known_error": "In our tests of r²SCAN on nine mostly stiff crystals without moments, the gap's dE/d ln V was on average 1.0 eV from the measured one and its dE/dP 7 meV per GPa, though a soft crystal's error per GPa can be many times that, and those tests say nothing of a magnet's slopes."}, "notes": ["The remaining notes are on the crystal's structure and ground state.", "In our tests on five chlorides and bromides, the gap in r²SCAN with a U was up to 1.5 eV too narrow. We have tested no fluoride, whose gap may be several eV too narrow.", "r²SCAN+U can choose the wrong magnetic order, or give one to a crystal that really has none."], "caution": "Some of these results are doubtful; see the notes after them.", "structure": {"cell": {"a": 9.323, "b": 6.909, "c": 7.809, "beta": 116.65}, "sites": [["Ag", "2a", 0, 0, 0], ["Fe", "2c", 0, 0, 0.5], ["Zr", "4i", 0.4864, 0, 0.7592], ["F", "2d", 0, 0.5, 0.5], ["F", "4g", 0, 0.3346, 0], ["F", "4i", 0.2418, 0, 0.6544], ["F", "4i", 0.28, 0, 0.1086], ["F", "8j", 0.027, 0.2137, 0.3184]], "relaxed_in": "r²SCAN+U (U = 2.5 eV on Fe)", "starting_structure": "a calculated one from the Open Quantum Materials Database"}, "values": {"gap_slope_with_pressure_meV_per_GPa": null, "gap_slope_with_log_volume_eV": null, "least_direct_gap_slope_with_log_volume_eV": null, "log_moment_slope_with_log_volume": null, "hydrostatic_bulk_modulus_GPa": null}, "ground_state": {"method": "r²SCAN+U", "program": "dft", "energy_above_hull_meV_per_atom": 43, "band_gap_eV": 3.18, "magnetic_order": "antiferromagnetic", "kind_of_order_is_decided_in_this_method": false}, "notes_on_the_results": {"notes": ["Under pressure the cell has a strain that costs next to nothing, so no slope is given.", "Its elastic constants didn't settle whether the structure is mechanically stable, and these results are for it with its symmetry kept.", "The remaining notes are on the crystal's structure and ground state.", "The crystal's relaxation moved far from the starting structure.", "The magnetic order is undecided, since the lowest states are too close to rank with confidence.", "The gap depends on the order: in r²SCAN+U and on the same k-points, another state, with a net moment of 4.0 μB per formula unit, has a gap that is 0.06 eV narrower."]}, "run_times": {"this_property": ["r²SCAN+U relaxation in a fixed cell, 7 runs (30 atoms, 96 k-points, spin-polarised): from 4.9 min (2 steps) to 15 min (9 steps) on 16 vCPUs (Intel Xeon), summing to 71 min."]}}